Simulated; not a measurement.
{"formula": "BaTeSe3", "space_group": "Pnma", "property": "surface energy and band edges", "of": {"face": "(0 0 1)", "termination": "Se, with Ba at 0.38 Å beneath it as cut"}, "method": {"name": "r²SCAN+rVV10 on a slab, with HSE06 for the band edges that are marked so", "program": "dft", "known_error": "In our tests on ten faces, ionisation energies were on average 0.4 eV off in HSE06 and 0.8 in r²SCAN, and up to 1.1 and 1.7 too low (MgO), and seven faces' affinities 0.3 and 0.4 eV off on average, and up to 0.9 and 1.2; the surface energy is untested."}, "notes": ["The cut breaks 11.0 Ba–Se (3.37 to 3.49 Å) bonds per nm², for the two new faces together.", "The slab is bare and stoichiometric. A learned potential (PET-OMat) chose its cut and starting positions, from which r²SCAN+rVV10 relaxed it, with its middle held. A reconstruction may have been missed.", "The values leave out spin–orbit coupling.", "The remaining notes are on the crystal's structure and ground state.", "The gap in r²SCAN+rVV10 is typically 20 to 30% too narrow, by our tests."], "values": {"surface_energy_J_per_m2": 0.41, "ionisation_energy_eV": 4.82, "electron_affinity_eV": 3.36, "ionisation_energy_hse06_eV": 5.05, "electron_affinity_hse06_eV": 3.16, "gap_at_face_eV": 1.46, "tensile_surface_stress_averaged_over_directions_N_per_m": 0.1, "outer_atoms_move_out_from_slab_middle_A": {"Se": 0.03}}, "structure": {"cell": {"a": 7.561, "b": 7.218, "c": 11.449}, "sites": [["Ba", "4c", 0.2459, 0.25, 0.0868], ["Te", "4c", 0.4714, 0.25, 0.7547], ["Se", "4c", 0.1372, 0.25, 0.5533], ["Se", "8d", 0.1304, 0.5168, 0.8441]], "relaxed_in": "r²SCAN+rVV10", "starting_structure": "a calculated one from the Alexandria database", "slab": {"atoms": 40, "thickness_A": 22.9, "surface_cell": {"a": 7.22, "b": 7.56, "gamma": 90.0}}}, "ground_state": {"method": "r²SCAN+rVV10", "program": "dft", "energy_above_hull_meV_per_atom": 0, "magnetic_order": "none"}, "run_times": {"this_property": ["The learned potential PET-OMat, first guess at the structure, which DFT may not use (20 atoms): 12 s on 4 vCPUs (Intel Xeon).", "The learned potential PET-OMat, screening and relaxations of candidate slabs, 3 runs (at most 128 atoms): from 30 s (1 face) to 8.3 min (15 faces) on 16 vCPUs (AMD EPYC), summing to 11 min.", "r²SCAN+rVV10 relaxation in a fixed cell, 8 runs (cell with vacuum): from 11 s (20 atoms, 9 k-points, 6 steps) to 3.5 min (60 atoms, 6 k-points, 6 steps) on 16 vCPUs, summing to 7.3 min.", "r²SCAN+rVV10 single point, 8 runs (cell with vacuum): from 16 s (40 atoms, 6 k-points) to 40 s (60 atoms, 6 k-points) on 16 vCPUs, summing to 3.1 min.", "r²SCAN+rVV10 single point, 7 runs: from 16 s (20 atoms, 3×3×3 k-mesh) to 27 s (40 atoms, 2 k-points, cell with vacuum) on 4 vCPUs (AMD EPYC), summing to 2.4 min.", "r²SCAN+rVV10 single point with band energies, 4 runs (cell with vacuum): from 33 s (40 atoms, 9 k-points, bands at 16 k-points) to 1.8 min (60 atoms, 6 k-points, bands at 14 k-points) on 16 vCPUs (AMD EPYC), summing to 4.9 min.", "r²SCAN+rVV10 single point with band energies, 2 runs (20 atoms, bands at 1 k-point): 16 s (18 k-points) and 18 s (24 k-points) on 4 vCPUs (AMD EPYC).", "HSE06 single point with band energies (20 atoms, 24 k-points, bands at 4 k-points): 62 s on 32 vCPUs (Intel Xeon).", "HSE06 single point, 4 runs (cell with vacuum): from 28 s (20 atoms, 4 k-points) to 2.1 min (40 atoms, 4 k-points) on 16 vCPUs, summing to 4.5 min.", "Together these used 8.9 vCPU-hours.", "These runs were for 4 cuts of its faces together."]}}